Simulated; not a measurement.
{"formula": "Ag8Au4Bi", "space_group": "Pmm2", "property": "relaxed structure and formation energy", "method": {"name": "r²SCAN", "program": "dft", "known_error": "On alloys and other crystals with few anions or none in our tests, it missed measured formation enthalpies by 0.05 eV per atom and volumes by 1.5% on average. Its competing phases and elements may have used any of our builds. Put on one zero, their energies agreed within 0.13 meV per atom in nine of ten, but about one magnetic run in fifty ended in another state."}, "notes": ["A learned potential took the relaxation's first steps, and DFT finished it. No distortion of lower symmetry was looked for, except any that an order of spins or orbitals brings, so the crystal may be unstable against one.", "The values with spin–orbit coupling rest on a further run, with no atom moved. All the others leave it out.", "The hull is built from a list of measured and predicted phases of these elements, in the same method. Most of those were relaxed by a learned potential and then loosely by DFT, which in a few left the potential's cell as it was.", "In our tests the cohesive energies of 22 transition metals missed by 0.4 eV per atom on average, and a compound carries its elements' errors in proportion.", "Without spin–orbit coupling, which lowers free atoms of Tl, Pb, Bi and Po, the cohesive energy is too high.", "The states at the Fermi level are averaged over about 0.1 eV.", "A label such as Ag1 counts that element's sites, in the structure's order.", "The formation energy is relative to fcc Ag, fcc Au and rhombohedral Bi.", "Our list of phases has no other structure of this formula, so none was compared."], "structure": {"cell": {"a": 2.957, "b": 4.675, "c": 17.957}, "sites": [["Ag", "1a", 0, 0, 0], ["Ag", "1a", 0, 0, 0.2764], ["Ag", "1b", 0, 0.5, 0.0875], ["Ag", "1b", 0, 0.5, 0.6523], ["Ag", "1c", 0.5, 0, 0.4162], ["Ag", "1c", 0.5, 0, 0.6916], ["Ag", "1d", 0.5, 0.5, 0.2296], ["Ag", "1d", 0.5, 0.5, 0.5102], ["Au", "1a", 0, 0, 0.5557], ["Au", "1b", 0, 0.5, 0.3692], ["Au", "1c", 0.5, 0, 0.1378], ["Au", "1d", 0.5, 0.5, 0.9403], ["Bi", "1a", 0, 0, 0.8378]], "relaxed_in": "r²SCAN", "before_relaxation": {"source": "a calculated one from the Alexandria database", "space_group": "Pmm2", "cell": {"a": 2.957, "b": 4.744, "c": 18.264}, "sites": [["Ag", "1a", 0, 0, 0], ["Ag", "1a", 0, 0, 0.2765], ["Ag", "1b", 0, 0.5, 0.0864], ["Ag", "1b", 0, 0.5, 0.6516], ["Ag", "1c", 0.5, 0, 0.4163], ["Ag", "1c", 0.5, 0, 0.6928], ["Ag", "1d", 0.5, 0.5, 0.228], ["Ag", "1d", 0.5, 0.5, 0.5089], ["Au", "1a", 0, 0, 0.5564], ["Au", "1b", 0, 0.5, 0.3678], ["Au", "1c", 0.5, 0, 0.1377], ["Au", "1d", 0.5, 0.5, 0.9377], ["Bi", "1a", 0, 0, 0.8396]]}}, "values": {"formation_energy_eV_per_atom": 0.022, "energy_above_hull_meV_per_atom": 83, "cohesive_energy_eV_per_atom": 2.97, "band_gap_eV": 0.0, "states_at_fermi_level_per_eV_per_atom": 0.27, "unenhanced_sommerfeld_coefficient_mJ_per_K2_per_mol_of_atoms": 0.64, "density_g_per_cm3": 12.44, "volume_Å3_per_atom": 19.09, "magnetic_order": "none", "formation_energy_with_spin_orbit_eV_per_atom": 0.025, "band_gap_with_spin_orbit_eV": 0.0, "states_at_fermi_level_with_spin_orbit_per_eV_per_atom": 0.28, "dimensions_of_bonding": 3, "is_polar": true, "nearest_neighbours_Å": {"Ag–Ag": 2.82, "Ag–Au": 2.85, "Ag–Bi": 2.91, "Au–Au": 2.96}, "neighbours": {"Ag1": "4 Ag (2 at 2.82 and 2 at 2.96 Å), 6 Au (2 at 2.88 and 4 at 2.97 Å) and 1 Bi at 2.91 Å", "Ag2 and Ag7": "4 Au at 2.86 to 2.91 Å and 8 Ag at 2.89 to 2.96 Å [anticuboctahedron]", "Ag3, Ag5 and Ag8": "6 Ag at 2.82 to 2.96 Å and 6 Au at 2.88 to 3.03 Å [anticuboctahedron]", "Ag4": "8 Ag (4 at 2.85, 2 at 2.95 and 2 at 2.96 Å) and 2 Au at 2.91 Å", "Ag6": "2 Au at 2.85 Å, 6 Ag (4 at 2.85 and 2 at 2.96 Å) and 2 Bi at 3.01 Å", "Au1, Au2 and Au3": "10 Ag at 2.85 to 2.93 Å and 2 Au at 2.96 Å [anticuboctahedron]", "Au4": "2 Au at 2.96 Å, 6 Ag (4 at 2.97 and 2 at 3.03 Å) and 4 Bi at 3.32 Å", "Bi": "3 Ag (1 at 2.91 and 2 at 3.01 Å), 2 Bi at 2.96 Å and 4 Au at 3.32 Å"}, "lowest_mixture_of_other_formulas": [{"formula": "Ag3Au", "space_group": "Pm-3m", "share_of_atoms": 0.492, "formation_energy_eV_per_atom": -0.059, "structure_is_from": "the Materials Project"}, {"formula": "Ag4Au3", "space_group": "Immm", "share_of_atoms": 0.431, "formation_energy_eV_per_atom": -0.074, "structure_is_from": "Alexandria"}, {"formula": "Bi", "share_of_atoms": 0.077}], "energy_above_that_mixture_meV_per_atom": 83}, "notes_on_the_results": {"notes": ["No lower state came from starting with parallel spins."]}, "run_times": {"relaxation_and_ground_state": ["The learned potential PET-MAD, first guess at the structure, which DFT may not use (13 atoms): 9 s on 4 vCPUs (AMD EPYC).", "r²SCAN single point, 4 runs (13 atoms): from 25 s (120 k-points, light settings) to 70 s (120 k-points, spin-polarised, light settings) on 4 vCPUs (Intel Xeon), summing to 3.1 min.", "r²SCAN single point (13 atoms, 336 k-points): 32 s on 16 vCPUs (Intel Xeon).", "r²SCAN relaxation, 2 runs (13 atoms, 5 steps): 13 s (176 k-points) and 33 s (336 k-points) on 16 vCPUs.", "r²SCAN single point with band energies (13 atoms, 196 k-points, bands at 198 k-points): 19 s on 16 vCPUs (AMD EPYC).", "r²SCAN single point with density of states (13 atoms, 72 k-points, 576-point k-mesh for the density of states): 26 s on 16 vCPUs (AMD EPYC).", "r²SCAN+SOC single point with density of states (13 atoms, 72 k-points, 576-point k-mesh for the density of states): 66 s on 16 vCPUs (Intel Xeon).", "Together these used 63 vCPU-minutes."]}}